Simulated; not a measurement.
{"formula": "NiInSn", "space_group": "F-43m", "property": "plasma frequency and Fermi velocity", "method": {"name": "r²SCAN", "program": "The DFT code and BoltzTraP2 26.3.1", "known_error": "In our tests on 28 metals, its plasma frequencies missed the measured ones by 13% in the median and were mostly too high, most of all in the magnets Fe and FeSn, at 1.7 and 2.6 times the measured."}, "notes": ["BoltzTraP2 interpolated the bands from 120 irreducible k-points. The sums over the Fermi surface are at 300 K, without spin–orbit coupling. The plasma frequency is Drude's, unscreened. All electrons are taken to have one mean free path λ, which isn't calculated. Correlations that make electrons heavier are left out."], "structure": {"cell": {"a": 6.168}, "sites": [["Ni", "4a", 0, 0, 0], ["In", "4c", 0.25, 0.25, 0.25], ["Sn", "4d", 0.75, 0.75, 0.75]], "relaxed_in": "r²SCAN", "starting_structure": "a calculated one from the Open Quantum Materials Database"}, "values": {"plasma_frequency_eV": 7.03, "rms_fermi_velocity_1e5_m_per_s": 10.5, "resistivity_times_mean_free_path_1e-16_ohm_m2": 10.6}, "ground_state": {"method": "r²SCAN", "program": "dft", "energy_above_hull_meV_per_atom": 0, "magnetic_order": "none"}, "notes_on_the_results": {"notes": ["On their own k-mesh, these sums have 0.34 states per eV and atom at the Fermi level."]}, "run_times": {"this_property": ["r²SCAN single point with band energies, 3 runs (3 atoms, 9×9×9 k-mesh): from 6 s (bands at 56 k-points) to 12 s (bands at 320 k-points) on 4 vCPUs (AMD EPYC), summing to 25 s.", "BoltzTraP2, band interpolation and Boltzmann transport, 2 runs (3 atoms, 4 bands): 13 s (56 irreducible k-points) and 14 s (120 irreducible k-points) on 4 vCPUs (AMD EPYC).", "Together these used 3.5 vCPU-minutes."]}}